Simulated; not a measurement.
{"formula": "EuSe", "space_group": "Fm-3m", "property": "the optical frequencies, with the atoms that move in each", "method": {"name": "lattice dynamics at Γ, starting from the crystal as relaxed in rev-vdW-DF2", "program": "VASP 6.6.1", "run_in": "rev-vdW-DF2", "as_run": ["VASP calculated the vibrations at Γ from displacements in rev-vdW-DF2, for the relaxed crystal, in its magnetic order."], "in_general": "The harmonic frequencies at the zone centre of the primitive cell are calculated in the ground state's own method and magnetic order, for a metal or an insulator. They leave out the longitudinal shift, anharmonicity and the rest of the zone, so they can't show that a crystal is stable. Against 15 or more crystals' measurements, r²SCAN's and HSE06's highest frequency was typically 2 or 3% off, more if soft. Our DFT code gives the force constants, or VASP the forces on displaced atoms, from which our own scripts take them. The scripts impose the crystal's symmetry and the acoustic sum rule, and find the modes.", "caveats": ["The ground state's runs didn't search the filling of the open d or f shell, so a state of lower energy, perhaps with a gap, may have been missed."]}, "notes": ["VASP calculated the vibrations at Γ from displacements in rev-vdW-DF2, for the relaxed crystal, in its magnetic order."], "structure": {"cell": {"a": 6.045}, "sites": [["Eu", "4a", 0, 0, 0], ["Se", "4b", 0.5, 0.5, 0.5]], "relaxed_in": "rev-vdW-DF2", "starting_structure": "a measured one from the Crystallography Open Database"}, "values": {"lowest_optical_vibration_at_Γ_in_cm⁻¹": 145, "highest_vibration_at_Γ_without_the_longitudinal_shift_in_cm⁻¹": 145}, "notes_on_the_results": {"notes": ["Optical vibrations at Γ in cm⁻¹: 145 (×3). Its kinetic energy is 66% Se and 34% Eu.", "Each element's frequency in cm⁻¹, if one of its atoms moved in every primitive cell, all in step, with the other atoms held, as a root mean square over sites and directions: Eu 85 and Se 117. The root mean square of all the frequencies at Γ, with the three acoustic ones as zero, is 102 cm⁻¹."]}, "run_times": {"this_calculation": ["VASP, rev-vdW-DF2 forces in one displaced cell for Γ phonons, 2 runs (2 atoms, 15×15×15 k-mesh, spin-polarised): 2.5 to 2.6 min each on 16 vCPUs."]}}